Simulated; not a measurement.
{"formula": "HoCuIn", "space_group": "P-62m", "property": "phonon spectrum", "method": {"name": "harmonic phonons by finite displacements in r²SCAN", "program": "Our DFT code for the forces and phonopy 4.13 for the interpolation, with our own scripts for the force constants and sums", "known_error": "In our tests on crystals that r²SCAN makes metals without moments, the entropy at 298 K was typically 2% from the measured one and at worst 13% too low (13 crystals), the highest optical frequency at Γ, without any longitudinal shift, typically 4% and at worst 14% (14), and the zone's boundary wasn't tested."}, "notes": ["The force constants are from frozen waves at 6 distinct wavevectors, on a superlattice that is at least 14 Å across.", "The electrons are smeared by 0.15 eV, which weakens any anomaly that comes from the Fermi surface.", "The sums over the modes are given whether or not the crystal survives to each temperature, and leave out anharmonicity, thermal expansion and the electrons' part.", "The sums also lack the part of the 4f electrons that are held in the core.", "The k-points can move a metal's low modes far: in our tests a denser mesh raised one by half in one metal, and made a large imaginary one real in another.", "An instability that the Fermi surface causes between the calculated wavevectors could be missed, as could a weak one to a uniform strain.", "The Debye temperature is that of a Debye spectrum with the same mean frequency, and can lie far from the usual one, which rests on the sound waves.", "The dispersion's lines are in the reciprocal axes of the conventional cell, and run from Γ up to the wave that doubles the primitive cell. A point with * is interpolated, which is least sure for the lowest branches, and can make a real mode imaginary.", "Our tests of these vibrations against measurement had no crystal with a partly filled 4f shell in the core.", "The remaining notes are on the crystal's structure and ground state.", "Ho is calculated as trivalent, with its 4f electrons held in the core, so their moment and levels are left out. Its PAW file is pslibrary's, regenerated with an added f projector that was set by agreement with VASP."], "structure": {"cell": {"a": 7.445, "c": 3.84}, "sites": [["Ho", "3f", 0.4097, 0, 0], ["Cu", "1a", 0, 0, 0], ["Cu", "2d", "1/3", "2/3", 0.5], ["In", "3g", 0.7439, 0, 0.5]], "relaxed_in": "r²SCAN", "starting_structure": "a calculated one from the Materials Project"}, "values": {"has_imaginary_modes": false, "highest_frequency_cm-1": 201, "optical_frequencies_at_gamma_cm-1": [76, 84, 87, 87, 88, 88, 108, 108, 109, 113, 113, 124, 131, 131, 135, 139, 147, 147, 153, 155, 155, 166, 166, 181], "frequencies_at_zone_boundary_cm-1": {"A": [49, 69, 69, 77, 77, 86, 86, 90, 93, 105, 105, 109, 110, 114, 114, 116, 127, 127, 127, 128, 151, 151, 161, 161, 171, 171, 201], "L": [53, 58, 63, 72, 80, 85, 85, 86, 86, 100, 102, 103, 104, 113, 119, 120, 121, 137, 143, 148, 149, 149, 153, 156, 164, 169, 201], "M": [54, 56, 61, 64, 76, 84, 86, 88, 92, 99, 100, 113, 116, 119, 119, 119, 127, 128, 132, 139, 151, 151, 156, 161, 166, 169, 180]}, "dispersion_cm-1": {"(ζ, 0, 0)": {"ζ = 0": [0, 0, 0, 76, 84, 87, 87, 88, 88, 108, 108, 109, 113, 113, 124, 131, 131, 135, 139, 147, 147, 153, 155, 155, 166, 166, 180], "ζ = 1/4*": [29, 34, 49, 71, 79, 82, 87, 88, 90, 103, 106, 111, 114, 117, 125, 125, 128, 131, 134, 141, 150, 151, 156, 160, 166, 168, 180], "ζ = 1/2": [54, 56, 61, 64, 76, 84, 86, 88, 92, 99, 100, 113, 116, 119, 119, 119, 127, 128, 132, 139, 151, 151, 156, 161, 166, 169, 180]}, "(ζ, ζ, 0)": {"ζ = 0": [0, 0, 0, 76, 84, 87, 87, 88, 88, 108, 108, 109, 113, 113, 124, 131, 131, 135, 139, 147, 147, 153, 155, 155, 166, 166, 180], "ζ = 1/3*": [60, 63, 63, 70, 70, 72, 88, 88, 99, 103, 106, 106, 111, 118, 118, 123, 123, 130, 130, 138, 152, 152, 156, 162, 168, 168, 180], "ζ = 1/2": [54, 56, 61, 64, 76, 84, 86, 88, 92, 99, 100, 113, 116, 119, 119, 119, 127, 128, 132, 139, 151, 151, 156, 161, 166, 169, 180]}, "(0, 0, ζ)": {"ζ = 0": [0, 0, 0, 76, 84, 87, 87, 88, 88, 108, 108, 109, 113, 113, 124, 131, 131, 135, 139, 147, 147, 153, 155, 155, 166, 166, 180], "ζ = 1/4": [56, 56, 68, 77, 77, 77, 85, 85, 86, 100, 100, 106, 114, 117, 117, 130, 131, 131, 133, 145, 154, 154, 155, 155, 166, 166, 192], "ζ = 1/2": [49, 69, 69, 77, 77, 86, 86, 90, 93, 105, 105, 109, 110, 114, 114, 116, 127, 127, 127, 128, 151, 151, 161, 161, 171, 171, 201]}}, "density_of_states": {"bin_width_cm-1": 20, "percent_of_modes": [0, 1, 6, 13, 16, 18, 18, 17, 8, 3, 1]}, "mean_frequency_cm-1": 115, "mean_frequency_by_element_cm-1": {"Ho": 95, "Cu": 135, "In": 116}, "debye_temperature_of_the_mean_frequency_K": 221, "widest_gap_cm-1": 9, "branch_groups": [{"branches": 26, "range_cm-1": [0, 171], "kinetic_energy_percent": {"Ho": 35, "In": 33, "Cu": 32}}, {"branches": 1, "range_cm-1": [180, 201], "kinetic_energy_percent": {"Cu": 66, "In": 33}}], "zero_point_energy_meV_per_atom": 21.4, "vibrational_free_energy_meV_per_atom": {"50 K": 21, "100 K": 15, "200 K": -11, "298 K": -49, "600 K": -208, "1000 K": -480}, "vibrational_entropy_J_per_K_mol_atoms": {"50 K": 5.7, "100 K": 16.7, "200 K": 31.9, "298 K": 41.4, "600 K": 58.6, "1000 K": 71.3}, "isochoric_heat_capacity_J_per_K_mol_atoms": {"50 K": 11.3, "100 K": 19.7, "200 K": 23.4, "298 K": 24.2, "600 K": 24.8, "1000 K": 24.9}, "isochoric_specific_heat_at_298_K_J_per_g_K": 0.212, "mean_on_site_force_constant_N_per_m": {"Ho": 97, "Cu": 72, "In": 100}, "rms_displacement_along_one_axis_at_298_K_Å": {"Ho": 0.086, "Cu": 0.097, "In": 0.087}, "rms_displacement_along_one_axis_at_0_K_Å": {"Ho": 0.035, "Cu": 0.047, "In": 0.038}, "rms_displacement_by_axis_at_298_K_Å": {"Ho": {"c": 0.085, "perpendicular to c": 0.086}, "Cu": {"c": 0.109, "perpendicular to c": 0.091}, "In": {"c": 0.095, "perpendicular to c": 0.083}}}, "ground_state": {"method": "r²SCAN", "program": "our DFT code", "energy_above_hull_meV_per_atom": 0, "magnetic_order_without_4f_moments": "none"}, "notes_on_the_results": {"notes": ["The zone's boundary is listed only where a wave doubles the cell. The softest mode there has 70% of its kinetic energy on Cu and 30% on Ho. Cu moves furthest."]}, "run_times": {"this_property": ["Our DFT code, r²SCAN single point (9 atoms, 768 k-points): 82 s on 4 vCPUs (Intel Xeon).", "Our DFT code, r²SCAN single point, 39 runs: from 55 s (9 atoms, 768 k-points) to 15 min (36 atoms, 192 k-points) on 16 vCPUs (Intel Xeon), summing to 3.2 h.", "phonopy, phonon spectrum and thermal properties from given force constants (9 atoms): 2 s on 4 vCPUs (AMD EPYC).", "phonopy, phonon density of states from given force constants (9 atoms): 2 s on 4 vCPUs (AMD EPYC).", "phonopy, phonon dispersion from given force constants (9 atoms): 2 s on 4 vCPUs (AMD EPYC).", "Together these used 51 vCPU-hours."]}}